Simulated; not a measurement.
{"formula": "Tl2Sc2SnSe6", "space_group": "C2/m", "property": "spin–orbit splittings at the band edges", "method": {"name": "r²SCAN with spin–orbit coupling", "program": "dft", "known_error": "In our tests on 11 semiconductors with no atom heavier than tellurium, r²SCAN's split-off energies were typically 5% under the measured ones (in Carrier and Wei, arXiv:cond-mat/0403409), while its gaps are usually too narrow, and its spin splittings have had only one test against measurement (Sakano et al., arXiv:1205.3005)."}, "notes": ["The bands, and so the gap, were made self-consistent with spin–orbit coupling, with no atom moved.", "The crystal has an inversion, which with time reversal keeps every level twofold, so no band's spins are split.", "Coordinates of k are in the reciprocal axes of the conventional cell."], "caution": "The crystal's structure or ground state is in some doubt; see the notes after the results.", "structure": {"cell": {"a": 6.732, "b": 11.724, "c": 8.087, "beta": 106.59}, "sites": [["Tl", "4g", 0, 0.168, 0], ["Sc", "4h", 0, 0.3302, 0.5], ["Sn", "2c", 0, 0, 0.5], ["Se", "4i", 0.265, 0, 0.3048], ["Se", "8j", 0.2365, 0.1645, 0.6978]], "relaxed_in": "r²SCAN+rVV10", "starting_structure": "a calculated one from the Alexandria database"}, "values": {"r²SCAN_gap_without_the_coupling_eV": 0.29, "r²SCAN_gap_with_the_coupling_eV": 0.24, "valence_top_at": "zone-boundary point k = (0, 0, 0.5)", "conduction_bottom_at": "near k = (0.65, 0, −0.5)", "valence_spin_splitting_meV": 0, "valence_spin_splitting_coefficient_α_eV_Å": 0, "conduction_spin_splitting_meV": 0, "conduction_spin_splitting_coefficient_α_eV_Å": 0}, "ground_state": {"method": "r²SCAN+rVV10", "program": "dft", "energy_above_hull_meV_per_atom": 33, "magnetic_order": "none"}, "notes_on_the_results": {"notes": ["Without the coupling, the valence edge at the zone-boundary point k = (0, 0, 0.5) has three levels within 631 meV. With it, the second pair of levels there lies 523 meV lower than the first, and the third 844 meV lower. The closest fit to one threefold level has a split-off energy of 409 meV. That doesn't count as a value, since levels so far apart may be unrelated, and fit by chance.", "Without the coupling, the conduction edge isn't a threefold level that lies clear of the other bands, so it gets no split-off energy.", "The remaining notes are on the crystal's structure and ground state.", "In r²SCAN+rVV10, a gap as narrow as this crystal's is often half the real one, or less."]}, "run_times": {"this_property": ["r²SCAN single point (11 atoms, 40 k-points): 19 s on 4 vCPUs (Intel Xeon).", "r²SCAN single point (11 atoms, 180 k-points): 16 s on 16 vCPUs (Intel Xeon).", "r²SCAN single point with band energies, 2 runs (11 atoms, 80 k-points): 11 s (bands at 39 k-points) and 23 s (bands at 116 k-points) on 16 vCPUs (Intel Xeon).", "r²SCAN single point with band energies (11 atoms, 80 k-points, bands at 34 k-points): 51 s on 4 vCPUs (Intel Xeon).", "r²SCAN+SOC single point with band energies (11 atoms, 48 k-points, with a search for the band edges over many further k-points): 20 s on 16 vCPUs (Intel Xeon).", "Together these used 23 vCPU-minutes."]}}